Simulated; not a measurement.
{"title": "Co-reactant's ligand exchange, on α-cristobalite SiO₂(101) with 4.9 single silanols per nm²: first ZrCl₄ binds at O–H and loses Cl as HCl; and in this step H₂O₂ replaces the grafted group's Cl with OOH, releasing HCl", "sort": "co-reactant's ligand exchange", "process": "Steps of this sort occur in a co-reactant's half-cycle of atomic layer deposition. These molecules and this surface are one of many combinations that were calculated for comparison, and need not be a working process.", "equation": "O–ZrCl₃* + H₂O₂ → O–ZrCl₂(OOH)* + HCl", "notation": "A star marks what is bound to the surface. The atoms before a grafted atom count the surface's hydrogens that its ligands have taken, and it may be bonded to more.", "surface": "α-cristobalite SiO₂(101) with 4.9 single silanols per nm², carrying the product of O–H* + ZrCl₄ → O–ZrCl₃* + HCl. Its Zr atom is bonded to one O and one OH of the face's own", "molecules": ["ZrCl₄, zirconium tetrachloride", "H₂O₂, hydrogen peroxide", "HCl, hydrogen chloride"], "series": [{"series": "on α-cristobalite SiO₂(101) with 4.9 single silanols per nm²: first MCl₄ binds at O–H and loses Cl as HCl; and in this step H₂O₂ replaces the grafted group's Cl with OOH, releasing HCl", "what_changes": "the central atom M", "here": "Zr"}, {"series": "on α-cristobalite SiO₂(101) with 4.9 single silanols per nm²: first ZrL₄ binds at O–H and loses L as HL; and in this step H₂O₂ replaces the grafted group's L with OOH, releasing HL", "what_changes": "the ligand L", "here": "Cl"}, {"series": "on α-cristobalite SiO₂(101) with 4.9 single silanols per nm²: first ZrCl₄ binds at O–H and loses Cl as HCl; and in this step HY replaces the grafted group's Cl with Y, releasing HCl", "what_changes": "the molecule HY", "here": "H₂O₂"}], "method": {"slab": "The slab was cut from the bulk crystal, with two sheets of tetrahedra. Its lowest layers are held at the bulk's places, and their cut bonds are capped with H. Its top was annealed with the learned potential PET-MAD-S 1.6, and r²SCAN+rVV10 then chose among several forms. The cell has r²SCAN+rVV10's own lattice constants. For this record DFT relaxed all but the 40 held atoms of the slab's 115 (ZrSi₃₂H₁₅O₆₄Cl₃), in a periodic cell of 12.86 by 12.86 Å at 99° (1.63 nm²) that is 25 Å high. Any DFT that went into making the slab beforehand, as for its lattice constants, was done in our DFT code, another plane-wave PAW code.", "dft": "Plane-wave PAW DFT in VASP 6.6.1, with a cutoff of 500 eV, the Γ point alone, Gaussian smearing of 0.01 eV and a dipole correction. Each gas is one molecule in a box, at the same cutoff. The PAW datasets are VASP's Cl_h, H_GW, O_GW_new, Si and Zr_sv_GW, whose projectors are applied in real space on slabs. Structures were converged on r²SCAN+rVV10's own forces, to 0.03 eV/Å unless a doubt says otherwise, by our optimiser, in which a learned potential only chooses the next point. Each energy is then a single point from a fresh start, with its total moment held at a whole number. Where a closed shell on a slab had orbitals that polarise easily, or a narrow gap, a start with opposed moments was tried too, and a triplet if that won, if the gap was narrow or, in r²SCAN+rVV10, if one atom had filled and empty levels close together. A molecule with a small gap was tried at other total moments. Other methods began from r²SCAN+rVV10's moments, and on a slab kept an open shell's total. The lowest state is given, and that search can miss a lower one. The values in HSE06-D3(BJ), rev-vdW-DF2 and RPBE are such single points on r²SCAN+rVV10's structures, and not those methods' own minima or saddles. RPBE has no dispersion term, so can put a state that dispersion binds, as it does a large adsorbed molecule, far too high. Short launches in RPBE start each run, seed its spins, and print the charges of r²SCAN+rVV10's orbitals, which they then hold still. Their energies and forces, of which VASP can warn, aren't used.", "search": "Paths were searched with the potential PET-MAD (PET-MAD-S 1.6, learned from r²SCAN without spin), with D3(BJ) added. From 8 choices of reacting atoms it relaxed 224 poses with the bonds half made, tried to climb from 32 of them to saddles, and drove the bonds from 20 other starts, and found 18 paths, repeats included. The choices were of these sorts: at the grafted Zr, with the molecule's hydrogen going straight to the Cl; at the grafted Zr, with the molecule's proton passed on by an OH bonded to one Si; at the grafted Zr, with the molecule's proton passed on by an OH bonded to one Si and one Zr. A second learned potential made 174 further searches for saddles and relaxed 200 poses of the adsorbed gas. 8 of the lowest paths were then tried in DFT. The record gives one that runs downhill from the gas if there is one, and otherwise the lowest, preferring those without side reactions. Each saddle has a negative curvature in DFT, and was followed down on both sides. A lower path, or another reaction altogether, may exist. Any barrier between the gas and the path's start wasn't searched for in DFT.", "zero_point_terms": "They are harmonic, from the vibrations of 11 atoms at and around the reacting bonds, with all the others held. Each is for r²SCAN+rVV10's own states, and needn't suit a method whose value is between others. DFT's are from central differences of 0.03 Å, which soften the turning of an X–H, so that a free H₂'s or HF's reads up to about 200i cm⁻¹. "}, "known_errors": ["This sort of step missed our check against measurements. Against 4 measured apparent activation energies, of silanes with silica's OH and of water with Al–CH₃, with zero-point terms added, r²SCAN+rVV10 was off by 0.27 eV on average (31% of their mean size), and too low in 2. On the same structures the error was 0.26 eV (30%) in HSE06-D3(BJ), 0.28 eV (33%) in rev-vdW-DF2, 0.48 eV (56%) in RPBE. Of 5 differences over 0.3 eV between those cases, r²SCAN+rVV10 had the right sign in 3, and was off by 0.45 eV (55%) on average. One reference was measured in supercritical CO₂, and one is our slope through two measured rates. No barrier of a metal precursor, or on a nitride, was checked. As a rough test of energies, one molecule's ligand exchanges in r²SCAN+rVV10 released this share of a whole cycle's measured heat, which includes the film's condensation: 72% for Al₂O₃. These checks, and any counts of repeated searches, are from calculations in our DFT code, another code. On our DFT code's structures for 81 cases, VASP's barriers and energies differed from that code's by a mean 0.016 eV in r²SCAN+rVV10 (1.4% of their mean size), by 0.009 eV or less in HSE06-D3(BJ) and RPBE (under 1%), and by 0.031 eV in rev-vdW-DF2 (3%). In the 38 quickest of 64 cases that were repeated whole, r²SCAN+rVV10's values differed by a median 0.013 eV (1%). But three of those searches ended with another path or site, and had values up to fourfold, or 1.5 eV, apart.", "In 97 random steps of this kind, searched with one potential, a second search with twice the tries found a path more than 0.1 eV lower, or one with no barrier, in 16, where barriers averaged 0.9 eV. Three slower ones hadn't ended, and neither search can find a mechanism that wasn't among its routes.", "In our DFT code, a finer k-mesh moved barriers and reaction energies by under 0.01 eV on average (under 1%), and by 0.17 eV at most.", "Energies are electronic ones, extrapolated to no smearing, with no zero-point, thermal or entropy terms and no spin–orbit coupling. They hold for this slab and coverage, and the slab's size wasn't varied for this case."], "reacting_bonds": {"site_and_mechanism": "at the grafted Zr, with the molecule's hydrogen going straight to the Cl", "bonds_to_form": ["H118–Cl114", "Zr112–O116"], "bonds_to_break": ["O116–H118"], "bonds_free_to_break_or_stay": ["Zr112–Cl114"]}, "outcome": "One saddle was found on the path. The path's largest rise is from the adsorbed complex to the products apart.", "values": [{"quantity": "barrier", "definition": "The energy of the saddle less that of the adsorbed complex. The path itself starts 0.14 eV above the latter, and no barrier between those two was calculated.", "eV": {"r²SCAN+rVV10": 0.88, "HSE06-D3(BJ)": 0.95, "rev-vdW-DF2": 0.83, "RPBE": 0.8}, "agreement": "The slab's 3 methods with dispersion span 0.12 eV, or 14% of r²SCAN+rVV10's value.", "zero_point_term_to_add_eV": {"r²SCAN+rVV10": -0.11}}, {"quantity": "saddle's energy from the gas", "definition": "The energy of the saddle less that of the reactants apart. It's negative where the saddle lies below the gas's level.", "eV": {"r²SCAN+rVV10": -0.15, "HSE06-D3(BJ)": 0.12, "rev-vdW-DF2": -0.08, "RPBE": 0.55}, "agreement": "The slab's 3 methods with dispersion disagree on the sign, and span 0.27 eV, or 180% of r²SCAN+rVV10's value. RPBE, without dispersion, has the opposite sign to r²SCAN+rVV10.", "zero_point_term_to_add_eV": {"r²SCAN+rVV10": -0.05}}, {"quantity": "reverse barrier", "definition": "The energy of the saddle less that of the path's end.", "eV": {"r²SCAN+rVV10": 0.11, "HSE06-D3(BJ)": 0.15, "rev-vdW-DF2": 0.11, "RPBE": 0.17}, "agreement": "The slab's 3 methods with dispersion span 0.04 eV, or 36% of r²SCAN+rVV10's value.", "zero_point_term_to_add_eV": {"r²SCAN+rVV10": -0.02}}, {"quantity": "largest rise", "definition": "Each method's own largest rise from one state to a later one, between the reactants and the products, among the states that it calculated. In r²SCAN+rVV10 it's from the adsorbed complex to the products apart.", "eV": {"r²SCAN+rVV10": 1.17, "HSE06-D3(BJ)": 1.13, "rev-vdW-DF2": 1.07, "RPBE": 0.8}, "agreement": "The slab's 3 methods with dispersion span 0.10 eV, or 9% of r²SCAN+rVV10's value.", "zero_point_term_to_add_eV": {"r²SCAN+rVV10": -0.13}}, {"quantity": "adsorption energy", "definition": "The energy of the adsorbed complex less that of the reactants apart. It's negative where the gas binds, before it reacts. Only places near the reacting sites were searched.", "eV": {"r²SCAN+rVV10": -1.03, "HSE06-D3(BJ)": -0.82, "rev-vdW-DF2": -0.92, "RPBE": -0.25}, "agreement": "The slab's 3 methods with dispersion agree on the sign, and span 0.21 eV, or 20% of r²SCAN+rVV10's value. RPBE, without dispersion, has the same sign as r²SCAN+rVV10.", "zero_point_term_to_add_eV": {"r²SCAN+rVV10": 0.05}}, {"quantity": "reaction energy", "definition": "The energy of the products apart less that of the reactants apart. It's negative where the step releases energy. The surface after was relaxed from this path's end, and may not be in its lowest form.", "eV": {"r²SCAN+rVV10": 0.14, "HSE06-D3(BJ)": 0.31, "rev-vdW-DF2": 0.15, "RPBE": 0.38}, "agreement": "The slab's 3 methods with dispersion agree on the sign, and span 0.17 eV, or 121% of r²SCAN+rVV10's value. RPBE, without dispersion, has the same sign as r²SCAN+rVV10.", "zero_point_term_to_add_eV": {"r²SCAN+rVV10": -0.08}}, {"quantity": "reaction energy to the lowest product found", "definition": "The same equation's energy, to the lowest product of a separate search over sites and conformers, which a learned potential proposed and DFT relaxed. No path to that product was calculated. This case's series take this value. Its route or site, before it relaxed: at the grafted Zr, with the molecule's proton passed on by an OH bonded to one Si and one Zr. In it O104 is bonded to H118, Si81 and Zr112; Zr112 is bonded to O98, O116, O117, O104, Cl113 and Cl115; O116 is bonded to O117 and Zr112; H118 is bonded to O104.", "eV": {"r²SCAN+rVV10": -0.1, "HSE06-D3(BJ)": 0.07, "rev-vdW-DF2": -0.07, "RPBE": 0.09}, "agreement": "The slab's 3 methods with dispersion disagree on the sign, and span 0.17 eV. RPBE, without dispersion, has the opposite sign to r²SCAN+rVV10."}, {"quantity": "reaction energy before anything leaves", "definition": "The energy of the path's end less that of the reactants apart.", "eV": {"r²SCAN+rVV10": -0.26, "HSE06-D3(BJ)": -0.03, "rev-vdW-DF2": -0.19, "RPBE": 0.38}, "agreement": "The slab's 3 methods with dispersion agree on the sign, and span 0.23 eV, or 88% of r²SCAN+rVV10's value. RPBE, without dispersion, has the opposite sign to r²SCAN+rVV10.", "zero_point_term_to_add_eV": {"r²SCAN+rVV10": -0.03}}, {"quantity": "desorption energy of what leaves", "definition": "The energy of the products apart less that of the path's end. It includes the surface's relaxation afterwards, and no barrier to it was searched for.", "eV": {"r²SCAN+rVV10": 0.4, "HSE06-D3(BJ)": 0.34, "rev-vdW-DF2": 0.35, "RPBE": 0.0}, "agreement": "The slab's 3 methods with dispersion agree on the sign, and span 0.06 eV, or 15% of r²SCAN+rVV10's value.", "zero_point_term_to_add_eV": {"r²SCAN+rVV10": -0.05}}], "rate_constants": {"about": "log₁₀ of rates in s⁻¹ over one saddle at one site, by harmonic transition-state theory. Each takes its method's energies, and r²SCAN+rVV10's quantum vibrations of the atoms that the zero-point terms cover, with those under 50 cm⁻¹ raised to that. The spread is that of the methods with dispersion. It isn't the whole error, since tunnelling, other paths, anharmonic motion and the other atoms' entropy are left out. None is given where a barrier is too low for the theory, or from a molecule that the method binds by under 3kT. They haven't been checked against measurements, and aren't rates of growth or etching.", "tables": [{"of": "From the gas over the saddle. It's for a free site and an ideal gas at 1 Torr, and holds while adsorbed molecules mostly desorb again. None is given where they would mostly fill the site. The products lie above this saddle, so the whole step can be far slower.", "rates": [{"celsius": 100, "log10_per_second": {"r²SCAN+rVV10": null, "HSE06-D3(BJ)": 0.0, "rev-vdW-DF2": null, "RPBE": -5.8}}, {"celsius": 200, "log10_per_second": {"r²SCAN+rVV10": 3.1, "HSE06-D3(BJ)": 0.2, "rev-vdW-DF2": 2.3, "RPBE": -4.4}, "spread_in_decades": 2.9}, {"celsius": 300, "log10_per_second": {"r²SCAN+rVV10": 2.7, "HSE06-D3(BJ)": 0.3, "rev-vdW-DF2": 2.1, "RPBE": -3.5}, "spread_in_decades": 2.4}, {"celsius": 400, "log10_per_second": {"r²SCAN+rVV10": 2.5, "HSE06-D3(BJ)": 0.4, "rev-vdW-DF2": 2.0, "RPBE": -2.8}, "spread_in_decades": 2.1}]}, {"of": "From the adsorbed complex over the saddle. The molecule can desorb instead, so this doesn't rank gases by how readily they react. The products lie above this saddle, so the whole step can be far slower.", "rates": [{"celsius": 100, "log10_per_second": {"r²SCAN+rVV10": 2.1, "HSE06-D3(BJ)": 1.1, "rev-vdW-DF2": 2.6, "RPBE": 3.0}, "spread_in_decades": 1.5}, {"celsius": 200, "log10_per_second": {"r²SCAN+rVV10": 4.3, "HSE06-D3(BJ)": 3.5, "rev-vdW-DF2": 4.7, "RPBE": 5.0}, "spread_in_decades": 1.2}, {"celsius": 300, "log10_per_second": {"r²SCAN+rVV10": 5.7, "HSE06-D3(BJ)": 5.1, "rev-vdW-DF2": 6.1, "RPBE": 6.3}, "spread_in_decades": 1.0}, {"celsius": 400, "log10_per_second": {"r²SCAN+rVV10": 6.7, "HSE06-D3(BJ)": 6.2, "rev-vdW-DF2": 7.0, "RPBE": 7.3}, "spread_in_decades": 0.8}]}, {"of": "Backwards from the path's end over the saddle. The molecule can desorb instead, so this doesn't rank gases by how readily they react.", "rates": [{"celsius": 100, "log10_per_second": {"r²SCAN+rVV10": 10.8, "HSE06-D3(BJ)": 10.2, "rev-vdW-DF2": 10.7, "RPBE": null}, "spread_in_decades": 0.6}, {"celsius": 200, "log10_per_second": {"r²SCAN+rVV10": 11.0, "HSE06-D3(BJ)": 10.5, "rev-vdW-DF2": 10.9, "RPBE": null}, "spread_in_decades": 0.5}, {"celsius": 300, "log10_per_second": {"r²SCAN+rVV10": 11.1, "HSE06-D3(BJ)": 10.7, "rev-vdW-DF2": 11.0, "RPBE": null}, "spread_in_decades": 0.4}, {"celsius": 400, "log10_per_second": {"r²SCAN+rVV10": 11.2, "HSE06-D3(BJ)": 10.8, "rev-vdW-DF2": 11.1, "RPBE": null}, "spread_in_decades": 0.4}]}]}, "notes": ["HSE06-D3(BJ)'s exact exchange is on VASP's coarser grid (PRECFOCK = Fast). "], "states": {"about": "All of these are r²SCAN+rVV10's, unless a key names another method. An atom's number is its place in the cell, and a bonded neighbour is any atom within about 1.3 times the sum of the covalent radii, which at a saddle can be a mere contact. Energies count from the surface before the step, with any arriving gas far away. An imaginary wavenumber is from DFT's curvature along a direction that the optimiser's model gave, so its size is roughly a lower limit. Stiff vibrations are the harmonic ones above 1300 cm⁻¹, of the atoms around the reacting bonds alone. A slab's gap and edges are those of the whole thin slab at its k-points, surface states and underside included, so they aren't the material's own. Where a molecule has no bound empty level, its LUMO is a state of its box. The dipole is the whole cell's, and is positive where its positive end is on top. Bader's charges are from VASP's smooth valence density, in basins that critic2 found, and in tests lay up to 0.23 e from those of our DFT code (about 6% of Si's, and 10% of H's). ", "in_order": [{"state": "the surface before the step", "is": "a minimum", "lengths_Å": {"Zr112–Cl114": 2.38}, "stiff_vibrations_per_cm": [3560], "bonded_neighbours_Å": {"Zr112": "O98 1.93, O104 2.39, Cl113 2.35, Cl114 2.38, Cl115 2.41", "Cl114": "Zr112 2.38"}, "bader_charges_e": {"Zr112": 2.49, "Cl114": -0.63}, "gap_eV": {"r²SCAN+rVV10": 4.81, "HSE06-D3(BJ)": 5.75}, "band_edges_from_the_vacuum_eV": {"r²SCAN+rVV10": {"highest_filled": -8.28, "lowest_empty": -3.47}, "HSE06-D3(BJ)": {"highest_filled": -8.9, "lowest_empty": -3.15}}, "dipole_e_Å": -0.46}, {"state": "the arriving gas", "is": "a molecule of H₂O₂", "lengths_Å": {"O116–H118": 0.97}, "stiff_vibrations_per_cm": [1327, 1430, 3727, 3729], "bonded_neighbours_Å": {"O116": "H118 0.97, O117 1.45", "H118": "O116 0.97"}, "bader_charges_e": {"O116": -0.61, "H118": 0.61}, "homo_lumo_gap_eV": {"r²SCAN+rVV10": 5.93, "HSE06-D3(BJ)": 7.35}}, {"state": "the adsorbed complex", "is": "a minimum off the path, the lowest that was found with the gas whole, which may lie at another site", "energy_eV": -1.03, "lengths_Å": {"O116–H118": 1.01, "O116–Zr112": 2.28, "H118–O97": 1.6}, "stiff_vibrations_per_cm": [1359, 1508, 3002, 3585, 3693], "bonded_neighbours_Å": {"O97": "H101 0.97, Si73 1.65", "Zr112": "O98 1.98, O116 2.28, O104 2.41, Cl113 2.35, Cl115 2.41, Cl114 2.47", "O116": "H118 1.01, O117 1.45, Zr112 2.28", "H118": "O116 1.01"}, "bader_charges_e": {"O97": -1.49, "Zr112": 2.54, "O116": -0.72, "H118": 0.69, "sum over the atoms from the gas": 0.0}, "gap_eV": {"r²SCAN+rVV10": 4.68, "HSE06-D3(BJ)": 5.66}, "dipole_e_Å": -0.56}, {"state": "the path's start", "is": "a minimum", "energy_eV": -0.89, "lengths_Å": {"H118–Cl114": 2.91, "Zr112–O116": 2.35, "O116–H118": 1.0, "Zr112–Cl114": 2.45}, "other_bonds_since_the_reactants": "Zr112–O117 formed"}, {"state": "the saddle", "is": "a saddle", "energy_eV": -0.15, "lengths_Å": {"H118–Cl114": 1.4, "Zr112–O116": 2.19, "O116–H118": 1.47, "Zr112–Cl114": 2.76}, "angles_deg": {"O116–H118–Cl114": 147, "Zr112–Cl114–H118": 64, "H118–O116–Zr112": 83, "Cl114–Zr112–O116": 66}, "imaginary_wavenumber_per_cm": 219, "stiff_vibrations_per_cm": [1680, 3534, 3648], "bonded_neighbours_Å": {"Zr112": "O98 1.94, O116 2.19, O117 2.34, O104 2.42, Cl113 2.38, Cl115 2.43, Cl114 2.76", "Cl114": "H118 1.40, Zr112 2.76", "O116": "O117 1.46, Zr112 2.19", "H118": "Cl114 1.40"}, "bader_charges_e": {"Zr112": 2.54, "Cl114": -0.48, "O116": -0.6, "H118": 0.45}, "gap_eV": {"r²SCAN+rVV10": 4.6, "HSE06-D3(BJ)": 5.6}, "dipole_e_Å": -0.39, "other_bonds_since_the_reactants": "Zr112–O117 formed"}, {"state": "the path's end", "is": "a minimum", "energy_eV": -0.26, "lengths_Å": {"H118–Cl114": 1.28, "Zr112–O116": 2.06, "O116–H118": 2.63, "Zr112–Cl114": 2.94}, "stiff_vibrations_per_cm": [1333, 2917, 3560, 3583], "bonded_neighbours_Å": {"Zr112": "O98 1.96, O116 2.06, O117 2.36, O104 2.43, Cl113 2.36, Cl115 2.45, Cl114 2.94", "Cl114": "H118 1.28, Zr112 2.94", "O116": "O117 1.46, Zr112 2.06", "H118": "Cl114 1.28"}, "bader_charges_e": {"Zr112": 2.53, "Cl114": -0.3, "O116": -0.62, "H118": 0.34}, "gap_eV": {"r²SCAN+rVV10": 4.8, "HSE06-D3(BJ)": 5.85}, "dipole_e_Å": -0.28, "other_bonds_since_the_reactants": "Zr112–O117 formed"}, {"state": "the surface after the step", "is": "a minimum", "lengths_Å": {"Zr112–O116": 2.04}, "stiff_vibrations_per_cm": [1326, 3527, 3596], "bonded_neighbours_Å": {"Zr112": "O98 1.95, O116 2.04, O117 2.34, O104 2.41, Cl113 2.36, Cl115 2.44", "O116": "O117 1.46, Zr112 2.04"}, "bader_charges_e": {"Zr112": 2.53, "O116": -0.6}, "gap_eV": {"r²SCAN+rVV10": 4.71, "HSE06-D3(BJ)": 5.78}, "band_edges_from_the_vacuum_eV": {"r²SCAN+rVV10": {"highest_filled": -7.94, "lowest_empty": -3.23}, "HSE06-D3(BJ)": {"highest_filled": -8.59, "lowest_empty": -2.81}}, "dipole_e_Å": -0.58, "other_bonds_since_the_reactants": "Zr112–O117 formed"}, {"state": "the leaving gas", "is": "a molecule of HCl", "lengths_Å": {"H118–Cl114": 1.28}, "stiff_vibrations_per_cm": [2978], "bonded_neighbours_Å": {"Cl114": "H118 1.28", "H118": "Cl114 1.28"}, "bader_charges_e": {"Cl114": -0.3, "H118": 0.3}, "homo_lumo_gap_eV": {"r²SCAN+rVV10": 7.79, "HSE06-D3(BJ)": 8.3}}]}, "structures": {"about": "Positions in Å of the reacting groups and the atoms that hold them, with the vacuum along +z. The slab is periodic in its plane, so two bonded atoms may be printed a cell apart. The minima and saddles are r²SCAN+rVV10's.", "the path's start": "O98 1.61 11.20 13.87; O104 4.69 11.60 14.12; Zr112 2.68 11.23 15.55; Cl113 0.88 11.26 17.09; Cl114 4.59 10.52 16.89; Cl115 3.07 13.61 15.82; O116 3.12 9.12 14.61; O117 2.28 8.83 15.75; H118 3.97 8.63 14.76; H119 1.47 8.50 15.31", "the saddle": "O98 1.62 11.22 13.83; O104 4.69 11.34 14.10; Zr112 2.67 11.49 15.44; Cl113 0.88 12.17 16.84; Cl114 4.39 10.89 17.51; Cl115 3.55 13.76 15.46; O116 3.31 9.40 15.46; O117 2.01 9.36 16.13; H118 4.08 9.84 16.64; H119 1.45 8.93 15.46", "the path's end": "O98 1.56 11.27 13.84; O104 4.71 11.31 14.09; Zr112 2.69 11.22 15.44; Cl113 1.26 11.38 17.31; Cl114 4.93 11.14 17.35; Cl115 3.37 13.57 15.61; O116 3.42 9.29 15.44; O117 2.00 8.96 15.49; H118 4.86 9.88 17.57; H119 1.82 8.67 14.57"}, "run_times": ["search for the lowest product with the learned potential PET-MAD and D3(BJ), 2 runs (117 to 119 atoms): 626 to 646 s each on 16 vCPUs (AMD EPYC).", "first guesses at the step's saddles with the learned potential PET-MAD and D3(BJ), 2 runs (117 to 119 atoms): 391 to 393 s each on 16 vCPUs (AMD EPYC).", "relaxations with a learned potential, and not DFT, 3 runs (115 to 119 atoms): 17 to 51 s each on one shared H100.", "checks of the proposed structures with the learned potential PET-MAD and D3(BJ), 3 runs (117 to 119 atoms): 44 to 922 s each on 8 vCPUs (AMD EPYC, Intel Xeon).", "r²SCAN+rVV10 relaxation in VASP, with the learned potential PET-MAD choosing the steps, 16 runs (112 to 119 atoms): 274 to 667 s each on 32 vCPUs (AMD EPYC, Intel Xeon).", "r²SCAN+rVV10 single point in VASP, after a rough start in RPBE, 19 runs (112 to 119 atoms): 289 to 1,039 s each on 32 vCPUs (AMD EPYC, Intel Xeon).", "r²SCAN+rVV10 relaxation of a molecule in VASP, with the learned potential PET-MAD choosing the steps, 3 runs (2 to 5 atoms): 87 to 318 s each on 8 vCPUs (AMD EPYC, Intel Xeon).", "r²SCAN+rVV10 single point of a molecule in VASP, after a rough start in RPBE, 3 runs (2 to 5 atoms): 104 to 165 s each on 8 vCPUs (AMD EPYC).", "search for the step's paths with the learned potential PET-MAD and D3(BJ) (119 atoms): 5,739 s on 16 vCPUs (AMD EPYC).", "searches for saddles and their ends with a learned potential, and not DFT, 3 runs (119 atoms): 19 to 499 s each on one shared H100.", "turning groups about their bonds, with no energies: 3 s on 4 vCPUs (AMD EPYC).", "r²SCAN+rVV10 search for saddles and their ends in VASP, with the learned potential PET-MAD choosing the steps (119 atoms): 38,982 s on 32 vCPUs (Intel Xeon).", "rev-vdW-DF2 single point in VASP, after a rough start in RPBE, 6 runs (115 to 119 atoms): 416 to 755 s each on 16 vCPUs (AMD EPYC, Intel Xeon).", "RPBE single point in VASP, after a rough start in RPBE, 6 runs (115 to 119 atoms): 269 to 563 s each on 16 vCPUs (AMD EPYC, Intel Xeon).", "HSE06-D3(BJ) single point in VASP, after a rough start in RPBE, 6 runs (115 to 119 atoms): 1,077 to 2,984 s each on 32 vCPUs (AMD EPYC, Intel Xeon).", "rev-vdW-DF2 single point of a molecule in VASP, after a rough start in RPBE, 2 runs (2 to 4 atoms): 35 to 38 s each on 8 vCPUs (AMD EPYC, Intel Xeon).", "RPBE single point of a molecule in VASP, after a rough start in RPBE, 2 runs (2 to 4 atoms): 16 to 20 s each on 8 vCPUs (AMD EPYC, Intel Xeon).", "HSE06-D3(BJ) single point of a molecule in VASP, after a rough start in RPBE, 2 runs (2 to 4 atoms): 26 to 27 s each on 8 vCPUs (AMD EPYC, Intel Xeon).", "r²SCAN+rVV10 force constants by finite differences in VASP, 5 runs (115 to 119 atoms): 2,651 to 4,913 s each on 32 vCPUs (AMD EPYC, Intel Xeon).", "r²SCAN+rVV10 force constants by finite differences in VASP, 2 runs (2 to 4 atoms): 225 to 717 s each on 8 vCPUs (AMD EPYC)."]}